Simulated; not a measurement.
{"formula": "VSbO4", "space_group": "Pnna", "property": "orbital make-up of the electronic states", "method": {"name": "r²SCAN, with Löwdin's projections of the states", "program": "our DFT code", "known_error": "In our tests on 61 crystals, our DFT code and VASP agreed within 0.05 eV on a centre and 1 point on a share nine times in ten, but another choice of orbitals often changes a share by 10 to 60% of itself, and typically moves a centre by 0.1 eV, or by 0.3 for an early metal's d and 0.7 for a metal's p."}, "notes": ["Our DFT code projects the states on free atoms' orbitals, made orthogonal by Löwdin's method, and our own script averages over energy, so counts and shares are approximate.", "A shell's centre is the mean energy of the middle 80% of its filled states, over all its element's atoms, and its marks are the means around their 10% and 90% points. Its count includes its share of the bonds, so a formally empty shell has one too.", "What a shell has below the lowest energy that is counted, as in the 2s bands of N, O and F, is left out, so its count can be short.", "Energies are from the valence-band top, and states are counted down to −12 eV, or −17 for Sb 5s. A shell may have gaps between its marks, so its centre is a mean and needn't be a level. Weight in a distant band can pull a mark far out, and the centre too.", "The shares of the highest filled and the lowest empty state are means over any states that are degenerate with them. Those within 0.3 eV can differ, since a flatter band nearby can outweigh that state.", "The rest of the states lies in shells that aren't named, such as most elements' outer s, or in no orbital, as between the atoms. Most metals' empty p shells aren't projected on, so their neighbours' counts and shares take in part of that weight.", "These states are calculated without spin–orbit coupling, which would split Sb 5p.", "The remaining notes are on the crystal's structure and ground state.", "The gap in r²SCAN is typically 20 to 30% too narrow, by our tests."], "caution": "The crystal's structure or ground state is in some doubt; see the notes after the results.", "structure": {"cell": {"a": 5.531, "b": 11.317, "c": 4.79}, "sites": [["V", "4d", 0.1555, 0.25, 0.25], ["Sb", "4c", 0.25, 0, 0.7019], ["O", "8e", 0.0789, 0.0986, 0.4105], ["O", "8e", 0.1602, 0.7021, 0.4982]], "relaxed_in": "r²SCAN", "starting_structure": "a guess, made by putting other elements into another crystal's structure, and relaxing or resizing it with learned potentials"}, "values": {"filled_shells": {"V 3d": {"electrons_per_atom": 2.9, "centre_eV": -4.23, "lower_mark_eV": -5.9, "upper_mark_eV": -2.1}, "Sb 5s": {"electrons_per_atom": 1.6, "centre_eV": -6.18, "lower_mark_eV": -9.5, "upper_mark_eV": -0.7}, "Sb 5p": {"electrons_per_atom": 1.4, "centre_eV": -4.03, "lower_mark_eV": -6.2, "upper_mark_eV": -0.8}, "O 2p": {"electrons_per_atom": 4.8, "centre_eV": -3.53, "lower_mark_eV": -6.2, "upper_mark_eV": -1.5}}, "shares_within_0.3_eV_of_the_valence_band_top_percent": {"O 2p": 55, "Sb 5s": 23, "Sb 5p": 17, "V 3d": 3, "the rest": 2}, "shares_within_0.3_eV_of_the_conduction_band_bottom_percent": {"V 3d": 74, "O 2p": 19, "Sb 5p": 4, "the rest": 3}, "shares_of_the_highest_filled_state_percent": {"O 2p": 56, "Sb 5s": 24, "Sb 5p": 17, "V 3d": 2, "the rest": 2}, "shares_of_the_lowest_empty_state_percent": {"V 3d": 76, "O 2p": 15, "Sb 5p": 5, "Sb 5s": 1, "the rest": 3}}, "ground_state": {"method": "r²SCAN", "program": "our DFT code", "energy_above_hull_meV_per_atom": 22, "magnetic_order": "none"}, "notes_on_the_results": {"notes": ["The remaining notes are on the crystal's structure and ground state.", "The crystal lies 22 meV per atom above another structure of this formula, one from the Materials Project in space group I4_1md."]}, "run_times": {"this_property": ["Our DFT code, r²SCAN single point with density of states (24 atoms, 90 k-points, 600-point k-mesh for the density of states): 42 s on 16 vCPUs (AMD EPYC)."]}}